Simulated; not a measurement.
{"defect": "Ga in place of Al", "place": "0.6 Å into the amorphous Al₂O₃ from interface 2, amorphous In₃GaZn₂O₈ over amorphous Al₂O₃", "stack": "amorphous Al₂O₃ on amorphous In₃GaZn₂O₈", "series": ["Ga on the Al site of amorphous Al₂O₃ in a stack of amorphous Al₂O₃ on amorphous In₃GaZn₂O₈, by its depth at interface 2, amorphous In₃GaZn₂O₈ over amorphous Al₂O₃"], "model": "The clean cell has 270 atoms and is 11.0 × 11.0 Å in the plane. It repeats 15 Å of amorphous In₃GaZn₂O₈ and 12 Å of amorphous Al₂O₃, with no vacuum. The periodic stack has 15 Å of amorphous In₃GaZn₂O₈ and 12 Å of amorphous Al₂O₃, with two abrupt interfaces and no hydrogen. Both glasses were melted and quenched together, with walls to keep their cations from mixing, on the learned potential NEP89, and then annealed on the learned potential PET-MAD, while a restraint kept the layers from polarising along the normal. This one was chosen from 8 that r²SCAN relaxed, by their energies, gaps, built-in fields and odd coordinations. It was quenched as InGaZnO₄, and In then replaced half of the Ga, evenly in depth and on the sites with more neighbours. r²SCAN aged it by keeping whichever of 882 local disturbances lowered it, and relaxed its atoms and its period at a fixed area. The glass rearranged on that replacement, with atoms moving by up to 2.1 Å, so a site may have other neighbours than in the InGaZnO₄ stack. It is one model of many possible local structures.", "method": "Plane-wave PAW DFT in our DFT code, with waves that fade out about a cutoff of 510 eV and end at 561, the one k-point (¼, ¼, ¼) and 0.01 eV of Gaussian smearing. The meta-GGA r²SCAN and the screened hybrid HSE06 each relaxed all the atoms, at a fixed lattice. The learned potential PET-MAD, which knows no charge, relaxed 44 starts near this site and proposed 14 forms. Rough neutral single points, and then the relaxed states' orbitals, suggested which charges could be stable with the Fermi level between about -0.5 and 3.9 eV on HSE06's scale below. No charge past ±4 was tried, nor past ±2 in a cell that differs from the clean one only by an O atom or an added H. r²SCAN relaxed the likeliest forms, and some that were built by rule, with the charge 0 or −1. In each charge that it held, it also relaxed any new form among the lowest two that another learned potential found from those forms and 32 or more distortions. That search had two rounds, whose starts and forms are counted together, repeats included. The second had more and other distortions, and handed up to twice as many forms to r²SCAN. HSE06 relaxed the lowest of them and further starts, with the charge 0 or −1. Each charge's lowest state was then solved again, in every functional, with a free spin and a search for lower electronic states. A charge counts only if it stays at the defect. Its periodic images are removed by this study's own solution of Komsa and Pasquarello's model, with a Gaussian charge and a fitted dipole between layers of calculated permittivity, lined up at the far atoms. As a check, HSE06 relaxed each state again in a cell of twice the area, without that search. A layer's band edges are calculated apart, in the same functional on a k-mesh, and lined up by the potential at its inner atoms. They are the bulk material's, and lack a thin layer's confinement, though a monolayer's are those of the lone sheet. A crystal's have r²SCAN's shift from spin–orbit coupling, which nothing else has, and a glass's lie in the tails of its bands. No energy has vibrations or temperature.", "known_errors": "Against 10 measured levels of dangling bonds at Si and SiC under SiO₂, HSE06 was 0.58 eV off on average (28% of the gap). That failed our check, as it did no better between like cases than predicting no change. On Si its +1/0 levels were on average 0.31 eV too low (28%), and its 0/−1 levels 0.13 eV too high (12%). On SiC those of a C adatom over a second-layer C, which may not be the measured centre, were 2.01 eV too high (62%). Against 46 measured levels of main-group defects in bulk crystals, placed in the middle of such stacks' channels, HSE06 gave a value for 43, and was 0.13 eV off on average (7% of the gap). That missed our marks, but beat predicting no change between like cases. Against 24 measured levels of transition metals placed likewise, HSE06 was 0.18 eV off on average (13% of the gap). That passed our check. Against 9 measured levels in insulators, which are less surely assigned, HSE06 gave a value for 7, and was 0.54 eV off on average (8% of the insulator's calculated gap), mostly too low. That missed our marks, but beat predicting no change between like cases. Against 36 measured valence offsets at insulators, HSE06 was 0.73 eV off on average (36% of their size), mostly too low. That missed our marks, but beat predicting no change between like cases. HSE06's isotropic hyperfine couplings were a median of 22% from 9 measured ones. That missed our marks, but beat predicting no change between like cases. A 4×4 k-mesh moved r²SCAN's formation energies of seven defects by up to 0.03 eV (about 1%) in a stack on Si that is 12 Å wide, and a Si vacancy's by 0.18 eV (about 5%) in one of 11 Å. The search for forms had one round unless the method says two, and it can miss a lower one, above all in a glass. After one round, a harder search put some charge over 0.1 eV lower in r²SCAN in 18 of 70 random defects, by 0.55 eV on average (19% of those formation energies) and up to 1.3. After two, a third round did so in 8 of 50 others, by 0.47 eV on average (23% of those formation energies) and up to 1.0. A state with fewer than two unpaired electrons had our DFT code's light search for lower electronic states, and its standard one lowered none of 180 such states. In 139 defects, VASP's r²SCAN levels on the same structures differed by 0.02 eV on average (0.8% of the first layer's HSE06 gap).", "notes": ["None of the other charges that were tried gave HSE06 a deep level in that range. This cell can't show a shallow level.", "The defect may have further levels in its own layer's wider gap, since a charge whose orbital lies in the bands of amorphous In₃GaZn₂O₈ can't be kept on it here."], "conventions": "Edges, levels and orbitals count from each functional's own valence edge of amorphous In₃GaZn₂O₈, where that layer comes nearest to the defect. A formation energy has the Fermi level there, and exchanges atoms with α-Ga and fcc Al. A solid element has its r²SCAN structure, a dense k-mesh, and no spin unless it's Cr, Mn, Fe, Co or Ni. A hybrid's energy for a metal is a doubtful zero, as the program often warned there of an unstable state, and its search lowered Co and Ni by 0.1 to 0.3 eV an atom. Atoms keep their numbers in the clean stack. The near atoms' places count from the defect's centre, with z across the layers. Each is at its periodic image nearest that, so a bond may cross the cell's edge. An IAO charge is an atom's charge in our DFT code's intrinsic atomic orbitals.", "the_site_in_the_clean_stack_in_HSE06": {"atoms": [{"atom": "Al148", "bonds_angstrom": ["O 1.829", "O 1.856", "O 1.875", "O 1.881", "O 1.937"], "iao_charge": 1.27}]}, "band_edges_eV": {"HSE06": {"amorphous In₃GaZn₂O₈": {"valence": 0.0, "conduction": 2.26}, "amorphous Al₂O₃": {"valence": -0.48, "conduction": 4.95}}, "HISS": {"amorphous In₃GaZn₂O₈": {"valence": 0.0, "conduction": 3.19}, "amorphous Al₂O₃": {"valence": -0.58, "conduction": 5.93}}, "TASK": {"amorphous In₃GaZn₂O₈": {"valence": 0.0, "conduction": 2.07}, "amorphous Al₂O₃": {"valence": -0.61, "conduction": 5.51}}, "r²SCAN": {"amorphous In₃GaZn₂O₈": {"valence": 0.0, "conduction": 1.18}, "amorphous Al₂O₃": {"valence": -0.49, "conduction": 3.89}}}, "lowest held charges as the Fermi level rises through the gap of amorphous In₃GaZn₂O₈": {"HSE06": ["0"], "HISS": ["0"], "TASK": ["0"], "r²SCAN": ["0"]}, "charge_states": [{"charge": "0", "formation_energy_eV": {"HSE06": 2.84, "HISS": 3.02, "r²SCAN": 2.9}, "in_HSE06": {"net_spin_moment_mu_B": 0, "atoms": [{"atom": "Ga271", "bonds_angstrom": {"O197": 1.883, "O209": 1.907, "O214": 1.942, "O80": 1.942, "O94": 2.04}, "iao_charge": 1.11}], "new_bonds_angstrom": {"O80–Ga271": 1.94, "O94–Ga271": 2.04, "O197–Ga271": 1.88, "O209–Ga271": 1.91, "O214–Ga271": 1.94}, "largest_move_of_a_host_atom_angstrom": {"within 5 Å": 0.09, "beyond": 0.02}, "included_correction_for_periodic_images_eV": 0.0, "near_atoms_angstrom": {"Ga271": [0.0, 0.0, 0.0], "O197": [-0.3, 0.43, -1.81], "O209": [1.85, -0.37, -0.25], "O214": [-1.83, -0.62, 0.2], "O80": [0.34, -0.7, 1.78], "O94": [-0.73, 1.71, 0.85], "Zn49": [0.33, 1.33, 2.55], "In32": [2.49, -0.93, 1.7], "Al152": [-1.58, 1.64, -2.2], "In28": [-2.63, 0.71, 1.68], "Al177": [-2.8, -0.98, -1.22], "In26": [-0.9, -2.39, 2.01], "Al155": [-0.51, 3.21, -0.25], "Al142": [0.68, -0.22, -3.26], "O120": [1.31, 3.19, -0.07], "Al166": [3.14, -0.48, -1.43], "O69": [0.0, -3.46, 0.37]}}, "change of HSE06's formation energy in a cell of twice the area, eV": 0.0, "higher_forms_without_the_electronic_search": {"HSE06": [{"eV_higher": 0.13, "net_spin_moment_mu_B": 0, "new_bonds_angstrom": {"In27–O252": 2.47, "O69–Ga271": 2.13, "O80–Ga271": 1.99, "Al170–O222": 2.07, "O197–Ga271": 1.94, "O209–Ga271": 1.87, "O214–Ga271": 1.97}, "broken_bonds_angstrom": {"Zn46–O136": 2.49, "Zn49–O88": 2.71, "O97–Al187": 2.72, "O124–Al155": 2.71, "Al165–O222": 2.92}}]}}], "to_add_to_HSE06's_formation_energies_eV": {"with Al from amorphous Al₂O₃ that is in equilibrium with the element O": -7.49}, "charges_tried_and_not_held": {"HSE06": {"−1": "an electron lay in the stack's own empty states, wholly or in part"}, "r²SCAN": {"−1": "an electron lay in the stack's own empty states, wholly or in part"}}, "agreement_of_the_functionals": {"formation_energies_of_one_sign": "1 of 1"}, "run_times": ["r²SCAN relaxation in our DFT code, 6 runs (270 atoms): 64 to 343 s each on 16 vCPUs (AMD EPYC, AMD EPYC 9755, Intel Xeon).", "search of the defect's forms with the learned potential PET-MAD, 2 runs (270 atoms): 222 to 240 s each on 16 vCPUs (Intel Xeon).", "r²SCAN single point with a search for lower states in our DFT code, 2 runs (270 atoms): 129 to 175 s each on 16 vCPUs (AMD EPYC).", "r²SCAN rough single points on the proposed forms in our DFT code, 2 runs (270 atoms): 71 to 95 s each on 16 vCPUs (AMD EPYC).", "relaxations with a learned potential, and not DFT, 2 runs (270 atoms): 7 to 12 s each on one shared H100.", "HSE06 relaxation in our DFT code, 2 runs (270 to 540 atoms): 25 to 32 s each on one H200.", "HSE06 single point with a search for lower states in our DFT code, 2 runs (270 atoms): 598 to 775 s each on 32 vCPUs (AMD EPYC).", "HSE06 relaxation in our DFT code, 2 runs (270 atoms): 414 to 417 s each on 16 vCPUs (AMD EPYC).", "HSE06 relaxation in our DFT code (270 atoms): 585 s on 32 vCPUs (AMD EPYC).", "HISS single point with a search for lower states in our DFT code, 2 runs (270 atoms): 909 to 1,571 s each on 32 vCPUs (Intel Xeon).", "TASK single point with a search for lower states in our DFT code, 2 runs (270 atoms): 136 to 348 s each on 16 vCPUs (AMD EPYC, Intel Xeon Platinum 8488C).", "HSE06 relaxation in our DFT code (540 atoms): 42 s on one H100."]}